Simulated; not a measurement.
{"formula": "Ag2S", "space_group": "Cmcm", "property": "band gap under pressure", "method": {"name": "r²SCAN, from cells of slightly less and more volume with the shape and atoms relaxed, at 0 K", "program": "dft", "known_error": "In our tests of r²SCAN on nine mostly stiff crystals without moments, the gap's dE/d ln V was on average 1.0 eV from the measured one and its dE/dP 7 meV per GPa, though a soft crystal's error per GPa can be many times that."}, "notes": ["The remaining notes are on the crystal's structure and ground state.", "r²SCAN puts Cu's and Ag's filled d levels too high, so such a compound's gap is typically 0.6 to 1.1 eV too narrow, and can close."], "caution": "Some of these results are doubtful; see the notes after them.", "values": {"gap_slope_with_pressure_meV_per_GPa": null, "gap_slope_with_log_volume_eV": null, "least_direct_gap_slope_with_log_volume_eV": null, "hydrostatic_bulk_modulus_GPa": 24.5}, "structure": {"cell": {"a": 4.761, "b": 6.962, "c": 7.379}, "sites": [["Ag", "4a", 0, 0, 0], ["Ag", "4c", 0, 0.3869, 0.25], ["S", "4c", 0, 0.775, 0.25]], "relaxed_in": "r²SCAN", "starting_structure": "a calculated one from the Materials Project"}, "ground_state": {"method": "r²SCAN", "program": "dft", "energy_above_hull_meV_per_atom": 0, "band_gap_eV": 1.49, "magnetic_order": "none"}, "notes_on_the_results": {"notes": ["With 2% less and more volume (steps of 0.02 in ln V), and the shape and atoms relaxed, the pressure changes by +0.57 and −0.41 GPa, which is a bulk modulus of 24.5 GPa. Each 1% of volume changes a by −0.21%, b by 0.43% and c by 0.77%.", "The r²SCAN gap changes by −180 meV when squeezed and by +84 meV when stretched. Those make no single slope. The squeezed side alone gives a dE/d ln V of 9.02 eV and the stretched side 4.19, and neither counts as a result.", "The least direct gap changes by −23 meV when squeezed and by −15 meV when stretched. Those make no single slope. The squeezed side alone gives a dE/d ln V of 1.16 eV and the stretched side −0.75, and neither counts as a result.", "The remaining notes are on the crystal's structure and ground state.", "The crystal's relaxation began in space group P2_1/c with 12 atoms in the primitive cell, and ended within 0.03 Å of the higher symmetry of space group Cmcm.", "Only estimates put some other structures of this formula higher, so one may still be lower. They rest partly on a stored DFT result in the DFT code's r²SCAN+rVV10, shifted by a fit to the scale of the DFT code's r²SCAN, and partly on a structure that a learned potential relaxed, and DFT didn't."]}, "run_times": {"this_property": ["r²SCAN relaxation in a fixed cell, 8 runs (6 atoms, 405 k-points): from 5 s (1 step) to 11 s (4 steps) on 16 vCPUs (AMD EPYC), summing to 74 s.", "r²SCAN single point with band energies, 3 runs (6 atoms, 96 k-points): from 10 s (bands at 57 k-points) to 11 s (bands at 56 k-points) on 4 vCPUs (AMD EPYC), summing to 32 s.", "Together these used 22 vCPU-minutes."]}}